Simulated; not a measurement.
{"formula": "V2SiC", "space_group": "P6_3/mmc", "property": "Bader charges", "method": {"name": "r²SCAN, with Bader's analysis of the density", "program": "our DFT code", "known_error": "In our tests on over 100 crystals, our DFT code's and VASP's mean charges of an element differed by 0.01 e in the median, and by about 0.3 e at most, in perchlorates, where our DFT code's match a calculation with all the electrons."}, "notes": ["A Bader charge is not an oxidation state: in a salt it's usually smaller, and in an alloy it also counts how the atoms share the space.", "Our own script averages the atoms' charges, and gives any maximum of the density on a bond between two like atoms of a non-metal or metalloid to those atoms.", "Electrons between the atoms, as in an electride, count as an atom's unless the density has a maximum there."], "values": {"mean_charges_e": {"V": 1.24, "Si": -0.77, "C": -1.71}, "mean_basin_volumes_Å3": {"V": 8.8, "Si": 16.7, "C": 10.5}}, "structure": {"cell": {"a": 2.947, "c": 11.884}, "sites": [["V", "4f", "1/3", "2/3", 0.5935], ["Si", "2c", "1/3", "2/3", 0.25], ["C", "2a", 0, 0, 0]], "relaxed_in": "r²SCAN", "starting_structure": "a calculated one from the Alexandria database"}, "ground_state": {"method": "r²SCAN", "program": "our DFT code", "energy_above_hull_meV_per_atom": 41, "magnetic_order": "none"}, "run_times": {"this_property": ["Our DFT code, r²SCAN single point with Bader charges (8 atoms, 1,445 k-points): 15 s on 4 vCPUs (AMD EPYC)."]}}